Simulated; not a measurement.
{"formula": "Ca2ScNbO6", "space_group": "P2_1/c", "property": "spin–orbit splittings at the band edges", "method": {"name": "r²SCAN with spin–orbit coupling", "program": "dft", "known_error": "In our tests on 11 semiconductors with no atom heavier than tellurium, r²SCAN's split-off energies were typically 5% under the measured ones (in Carrier and Wei, arXiv:cond-mat/0403409), while its gaps are usually too narrow, and its spin splittings have had only one test against measurement (Sakano et al., arXiv:1205.3005)."}, "notes": ["The bands, and so the gap, were made self-consistent with spin–orbit coupling, with no atom moved.", "The crystal has an inversion, which with time reversal keeps every level twofold, so no band's spins are split.", "The remaining notes are on the crystal's structure and ground state.", "In a wide-gap oxide of Ti, V, Nb, Ta, Mo or W, the gap in r²SCAN is typically 0 to 15% below the measured edge of absorption, by our tests."], "caution": "Some of these results are doubtful; see the notes after them.", "values": {"r²SCAN_gap_without_the_coupling_eV": 3.84, "r²SCAN_gap_with_the_coupling_eV": 3.82, "valence_top_at": "Γ", "conduction_bottom_at": "Γ", "valence_spin_splitting_meV": 0, "valence_spin_splitting_coefficient_α_eV_Å": 0, "conduction_spin_splitting_meV": 0, "conduction_spin_splitting_coefficient_α_eV_Å": 0}, "structure": {"cell": {"a": 5.485, "b": 5.658, "c": 9.581, "beta": 124.96}, "sites": [["Ca", "4e", 0.2615, 0.0516, 0.7486], ["Sc", "2a", 0, 0, 0], ["Nb", "2d", 0.5, 0, 0.5], ["O", "4e", 0.1591, 0.0339, 0.2571], ["O", "4e", 0.2576, 0.6962, 0.0495], ["O", "4e", 0.3604, 0.2104, 0.0539]], "relaxed_in": "r²SCAN", "starting_structure": "a calculated one from the Materials Project"}, "ground_state": {"method": "r²SCAN", "program": "dft", "energy_above_hull_meV_per_atom": 0, "magnetic_order": "none"}, "notes_on_the_results": {"notes": ["Without the coupling, the valence edge at Γ has three levels within 94 meV. With it, the second pair of levels there lies 42 meV lower than the first, and the third 114 meV lower. The closest fit to one threefold level has a split-off energy of 58 meV. That doesn't count as a value, since without the coupling another level lies only 25 meV beyond them, and may be among those pairs.", "Without the coupling, the conduction edge isn't a threefold level that lies clear of the other bands, so it gets no split-off energy."]}, "run_times": {"this_property": ["r²SCAN+SOC single point with band energies (20 atoms, 36 k-points, with a search for the band edges over many further k-points): 27 s on 16 vCPUs (AMD EPYC)."]}}